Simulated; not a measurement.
{"formula": "Zn(NH3)CO3", "space_group": "Pna2_1", "property": "point defect", "of": {"defect": "N vacancy"}, "method": {"name": "HSE06 supercell at one k-point, with the atoms held where r²SCAN+rVV10 left them after a search in PBEsol, and corrected for its size", "program": "VASP 6.6.1, with our DFT code for the band gap and the permittivities, and pydefect 0.10.1 for the correction", "known_error": "Seven anion vacancies' levels were 0.5 eV from measured ones on average."}, "notes": ["Charges from +3 to +1 were calculated, in a supercell of 72 atoms whose images lie 9.2 Å apart. There, at one mean-value k-point, away from Γ, VASP relaxed six defect structures with PBEsol, and then, with r²SCAN+rVV10, the best at each charge that the defect held. A relaxation stops, often at its first step in the second functional, once it is predicted to gain under 4 meV more in the first or 8 meV in the second, and that gain is counted. One that runs out of steps may have up to 50 meV left. The size correction (after Kumagai and Oba) uses a static permittivity of 4.5 to 5.2 by axis.", "Only the nearest neighbours are listed, so longer bonds may be left out.", "The remaining notes are on the crystal's structure and ground state.", "The gap in r²SCAN+rVV10 is typically 20 to 30% too narrow, by our tests."], "caution": "Some of these results are doubtful; see the notes after them.", "structure": {"cell": {"a": 9.197, "b": 7.544, "c": 5.256}, "sites": [["Zn", "4a", 0.1426, 0.1825, 0], ["C", "4a", 0.122, 0.8616, 0.2578], ["O", "4a", 0.0148, 0.1065, 0.7241], ["O", "4a", 0.1606, 0.7188, 0.3731], ["O", "4a", 0.218, 0.9687, 0.1745], ["N", "4a", 0.0607, 0.3455, 0.2605], ["H", "4a", 0.0446, 0.6304, 0.7112], ["H", "4a", 0.0612, 0.2818, 0.4321], ["H", "4a", 0.11, 0.4654, 0.2861]], "relaxed_in": "r²SCAN+rVV10", "starting_structure": "a calculated one from the Materials Project"}, "values": {"host_band_gap_eV": 5.8, "stable_charges": null, "transition_levels": [{"charges": "+1/0", "above_valence_band_eV": null, "below_conduction_band_eV": null}]}, "ground_state": {"method": "r²SCAN+rVV10", "program": "our DFT code", "energy_above_hull_meV_per_atom": 3, "magnetic_order": "none"}, "notes_on_the_results": {"notes": ["VASP then ran HSE06 on two of the defect's structures and on the perfect cell, with the atoms held. Those are the states that were stable in r²SCAN or might become so, and the hybrid hasn't tested any other charge. The valence-band top is the perfect cell's highest level, moved by r²SCAN's step from its k-point to the true top, and the gap of 5.8 eV is HSE06's by our DFT code.", "The study in r²SCAN has these doubts. A separate search, for the crystal's doping limits, found this defect lower, with a formation energy at the valence-band top of 6.46 eV at a charge of −1. So which charges are stable isn't settled, nor is any level or energy that this undercuts. By this method an electron also traps itself in the perfect crystal, by perhaps 0.23 eV, so no more than the rest of its depth binds it to the defect. The hybrid ran only on its structures, so a level beside a charge of +1, 0 and −1 isn't settled here either.", "As the Fermi level rises through the gap, the defect's charge seems to go from +1 to 0. (+1/0) isn't settled, and came out 4.80 eV above the valence-band top and 1.00 eV below the conduction-band bottom. No negative state was found to be stable in the gap (but no starting structure put a second electron into the first one's distortion).", "Counting from the valence-band top, the study from r²SCAN+rVV10's energies, in the same gap, has (+1/0) at 3.61 eV. That study's energy at a charge of 0 isn't plain r²SCAN's, whose self-interaction tends to spread a carrier. The trapped electron's energy is taken from its orbital, as calculated in the same structure without that carrier. Not all of that study's levels are settled.", "At a charge of +1, one H atom nearby moves 1.2 Å away from the site, and then has 1 O at 1.00 Å, while 2 other H atoms move 1.0 Å. At a charge of 0, with one unpaired electron and 55% of the atoms' spin on one C, one H atom nearby moves 1.0 Å away from the site, and then has 1 O at 0.98 Å, while 2 other H atoms move 1.0 Å.", "With self-interaction taken out, the study in r²SCAN traps an electron 2.19 eV from the conduction-band bottom, at a charge of 0. Methods can differ by half an eV or more on such a carrier, even on one structure.", "No run was made at a negative charge, since the search stops where PBEsol shows no level of the defect's own for more electrons, so such a state isn't ruled out.", "HSE06 often makes so wide a gap too narrow, by a few tenths of an eV or, in the widest, by over 2 eV, so levels may lie further from one edge or both than is given, and one just inside the true gap may be missed."]}, "run_times": {"this_property": ["Our DFT code, r²SCAN single point (36 atoms, 45 k-points): 16 s on 4 vCPUs (AMD EPYC).", "Our DFT code, r²SCAN single point (36 atoms, 120 k-points): 16 s on 16 vCPUs (AMD EPYC).", "Our DFT code, r²SCAN single point with band energies (36 atoms, 45 k-points, bands at 54 k-points): 19 s on 16 vCPUs (AMD EPYC).", "Our DFT code, r²SCAN single point with band energies (36 atoms, 45 k-points, bands at 4 k-points): 25 s on 4 vCPUs (AMD EPYC).", "Our DFT code, HSE06 single point (36 atoms, 18 k-points): 58 s on 16 vCPUs (AMD EPYC).", "Our DFT code, r²SCAN single point with band energies (36 atoms, 64 k-points, bands at 4 k-points): 11 s on 16 vCPUs (AMD EPYC).", "Our DFT code, r²SCAN DFPT Γ-point phonons, permittivity and Born charges with their ground state (36 atoms, 45 k-points, further k-points of its own for the field's response): 84 s on 16 vCPUs (AMD EPYC).", "pydefect, finite-size charge corrections, 14 runs: 2 to 4 s each on 4 vCPUs (AMD EPYC), summing to 39 s.", "Its runs, timed or not, include those on the perfect crystal, and the semilocal search for the defect's structures."]}}